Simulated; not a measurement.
{"formula": "CaIrO3", "space_group": "Cmcm", "property": "pair of antisites", "of": {"defect": "Ca and Ir on each other's sites", "charge": 0}, "method": {"name": "r²SCAN supercell, relaxed in a fixed cell", "program": "dft", "known_error": "It wasn't checked against measurement; in seven tests a larger cell changed it by up to 0.34 eV, and may change it by more where the two atoms aren't neighbours or leave their sites."}, "notes": ["Two nearby atoms of unlike elements, from among Ca and Ir, were exchanged in an antiferromagnetic supercell of 100 atoms that repeats every 9.3 Å, and all atoms were relaxed in the fixed cell.", "The values leave out spin–orbit coupling.", "The remaining notes are on the crystal's structure and ground state.", "Without a U, r²SCAN can turn an insulating oxide or halide with moments into a metal.", "The magnetic orders were compared without spin–orbit coupling, which is strong on Ir, and can change which is lowest.", "r²SCAN can give a metal moments that are too large, or that the real one lacks, and can choose the wrong order."], "caution": "The crystal's structure or ground state is in some doubt; see the notes after the results.", "values": {"energy_to_exchange_two_nearby_atoms_eV": 4.11}, "structure": {"cell": {"a": 3.17, "b": 9.777, "c": 7.288}, "sites": [["Ca", "4c", 0, 0.2483, 0.25], ["Ir", "4a", 0, 0, 0], ["O", "4c", 0, 0.9217, 0.25], ["O", "8f", 0, 0.3745, 0.5506]], "relaxed_in": "r²SCAN", "starting_structure": "a measured one from the Crystallography Open Database"}, "ground_state": {"method": "r²SCAN", "program": "dft", "energy_above_hull_meV_per_atom": 0, "magnetic_order": "antiferromagnetic", "kind_of_order_is_decided_in_this_method": false}, "notes_on_the_results": {"notes": ["The cheapest pair is Ca–Ir (3.45 Å), whose exchange takes 4.11 eV.", "The mean distance to the atoms that were nearest to each site goes from 2.44 to 2.40 Å with Ir on Ca's site (8 O, which end at 1.96 to 3.00 Å) and from 2.02 to 2.24 Å with Ca on Ir's site (6 O). The only distance that shortens by 0.4 Å or more, to under 3.6 Å, is Ir–O, from 2.52 to 1.96 Å.", "The exchanged atoms' moments: Ir +0.1 μB, against −0.4 on its own site. Each is counted in a sphere whose size follows the atom's shortest bond, so part of a change can come from that. It has a net moment of 0.90 μB.", "A learned potential (PET-OMat) gave DFT its first guesses, and found no other low minimum by pushing the atoms around this pair, leaving aside any in which it goes back. Also relaxed: another Ca–Ir (3.45 Å), 0.06 eV higher; Ca–Ir (3.04 Å), 0.16 eV higher; Ca–Ir (3.03 Å) from its first guess, 0.22 eV higher; Ca–Ir (3.03 Å) from a pushed guess, 0.54 eV higher.", "The remaining notes are on the crystal's structure and ground state.", "Learned potentials relaxed some other structures of this formula and put them higher, and DFT didn't calculate them, so one may still be lower.", "The magnetic order is undecided, since the lowest states are too close to rank with confidence.", "Spin–orbit coupling takes the ground state's density of states at the Fermi level from 0.24 to 0.34 per eV per atom."]}, "run_times": {"this_property": ["The learned potential PET-OMat, relaxations of a supercell with an antisite pair (100 atoms, 4 defect positions): 78 s on 16 vCPUs (AMD EPYC).", "r²SCAN relaxation in a fixed cell, 6 runs (100 atoms, 18 k-points, spin-polarised): from 21 min (6 steps) to 42 min (7 steps) on 16 vCPUs, summing to 3.1 h.", "r²SCAN single point, 11 runs (spin-polarised): from 3.9 min (20 atoms, 720 k-points) to 12 min (100 atoms, 18 k-points) on 16 vCPUs, summing to 87 min.", "r²SCAN single point (20 atoms, 90 k-points, spin-polarised): 37 s on 4 vCPUs (AMD EPYC).", "r²SCAN single point, 2 runs (100 atoms, 144 k-points, spin-polarised): 31 to 33 min each on 32 vCPUs (AMD EPYC).", "Together these used 107 vCPU-hours.", "Its runs, timed or not, include those on the perfect crystal."]}}